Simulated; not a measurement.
{"formula": "ScAgSb2", "space_group": "P4/nmm", "property": "optical response and colour of a metal", "method": {"name": "r²SCAN", "program": "dft", "known_error": "In our tests on 21 metals, its reflectance near 633 nm missed the measured one by 4 percentage points in the median, but by 19 to 28 in copper, TiN and AuAl₂, and in an earlier test by 38 in VN."}, "notes": ["The spectrum is that of independent particles, without local fields or spin–orbit coupling. The free electrons' damping isn't calculated, but taken as 0.1 eV. The transitions between bands are smeared by 0.1 eV, and their lifetimes, which would smooth peaks and dips, are left out.", "A reflectance is a flat surface's at normal incidence, and the colour is that of its mirror reflection in daylight. They and ε are means over polarisations. The film is free-standing and has that mean ε, and the sunlight is AM1.5G. The sphere is far smaller than the wavelength, and a value for a range is a mean over photon energy.", "r²SCAN puts the filled d bands of Ag too high, so any transitions from them begin too low, in a true metal by some tenths of an eV.", "The lowest plasmon is taken as the first energy at which ε₁ rises through zero with an ε₂ under 2, or under 5 if that zero is sharp. The strongest peak of energy loss can lie far higher. Over 8 eV ε₁ often grazes zero, so the plasmon can be many eV wide, and another zero could have counted. Its energy hasn't been tested against measurement."], "structure": {"origin_choice": 2, "cell": {"a": 4.181, "c": 10.442}, "sites": [["Sc", "2c", 0.25, 0.25, 0.2723], ["Ag", "2a", 0.75, 0.25, 0], ["Sb", "2b", 0.75, 0.25, 0.5], ["Sb", "2c", 0.25, 0.25, 0.8089]], "relaxed_in": "r²SCAN", "starting_structure": "a calculated one from the Alexandria database"}, "values": {"unscreened_plasma_energy_of_free_electrons_eV": 4.57, "least_unscreened_plasma_energy_over_polarisations_eV": 2.41, "polarisation_of_plasmon_and_onset": "across c", "lowest_plasmon_eV": 14.76, "interband_onset_eV": null, "reflectance_percent": {"450 nm": 54, "550 nm": 52, "633 nm": 53, "650 nm": 54}, "permittivity_at_633_nm": {"ε1": 0.43, "ε2": 20}, "interband_ε2": {"0.5 eV": 30, "0.75 eV": 22, "1 eV": 23, "1.25 eV": 25, "1.5 eV": 25, "2 eV": 19, "3 eV": 16, "5 eV": 8.5}, "colour_CIELAB": {"L*": 78, "a*": 0, "b*": -1, "C*": 1}, "sunlight_absorbed_by_an_opaque_piece_percent": 42, "daylight_through_a_10_nm_film_percent": 22, "width_of_hyperbolic_range_eV": 0.22, "absorption_of_a_small_sphere_in_water_um2_per_um3": {"400 to 700 nm": 14, "700 to 1350 nm": 5.3}, "mean_interband_ε2_from_800_to_2500_nm": 24}, "ground_state": {"method": "r²SCAN", "program": "dft", "energy_above_hull_meV_per_atom": 62, "magnetic_order": "none"}, "notes_on_the_results": {"notes": ["The free electrons' plasma energy is 4.57 eV (5.3 across c and 2.4 along c). The plasmon is given for light polarised across c, where the crystal conducts best. That polarisation's ε₁ first rises through zero at 1.79 eV, but with an ε₂ of 18 that is too damped to count as a plasmon. The lowest zero that is sharp, or has little loss, is the plasmon at 14.76 eV.", "For light polarised across c, the ε₂ of the transitions between bands is already over 1 at 0.3 eV, the lowest energy that is looked at, so no onset is given. A clear window, in which it stays under 1 just above the plasmon, is looked for only where the plasmon lies under 5 eV.", "At 633 nm, by axis, ε is 1.8 + 18i across c and −2.3 + 23i along c. Depending on the polarisation, it reflects 50% across c and 58% along c, a contrast of 8 points.", "The absorption of a small sphere of it in water has no strong, clear peak between 0.5 and 5 eV, but rises to 64 μm² per μm³ by 5 eV. The sphere's plasmon needs ε₁ near −3.5 and a small ε₂.", "From 0.62 eV to 0.84 eV the crystal is hyperbolic: ε₁ is negative for one polarisation and positive for another, and in both larger in size than ε₂. The loss matters least at 0.71 eV, where ε is −47 + 36i across c and 20 + 15i along c. Its lower end is set by the positive ε₁, and just beyond it ε is 14 + 15i along c. Its upper end is set by the negative ε₁, and just beyond it ε is −27 + 28i across c."]}, "run_times": {"this_property": ["r²SCAN single point with independent-particle optics (8 atoms, 384 k-points, 192-point k-mesh for the optics, 124 bands, k·p interpolation between the k-points): 58 s on 4 vCPUs (AMD EPYC)."]}}